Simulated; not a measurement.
{"series": "The residual resistivity of Ru (hcp) with Sn on sites of Ru", "what_changes": "their number", "about": "These values are gathered from the members' own records, and the series may have further members that aren't given here. A pair of members is compared in the methods that have both. The methods disagree on it if two put it in opposite orders, each by more than any stated margin, and it's otherwise too close to tell if one is within that margin. Signs are counted likewise. A percentage is null where the mean size is within the margin. Agreement between methods doesn't show that they're right.", "quantities": [{"quantity": "the residual resistivity, in µΩ·cm", "methods_and_checks": ["The Kubo–Greenwood formula on plane-wave DFT in VASP, with our own extrapolation from an added scattering rate η to none, in three random supercells of about 200 sites, with their atoms at rest after relaxations by a learned potential and then PBEsol. The cells' scatter leaves a value unsure by several per cent or more, in all the methods alike, so close members' order is unsure. We didn't calculate whether a crystal would hold so much disorder. We compared about 680 of our results with about 3 defects for each 100 sites, in PBEsol, with the dilute limit by another method and program, which they needn't match exactly. In hosts with ample carriers, about 530 defects with no spin gave a median of 0.99 times that limit, with four fifths between 0.78 and 1.22 times, and all between 0.3 and 2.5. Another 70 weak scatterers, whose limit is under 5 µΩ·cm, gave 0.8 to 2.3 times, and 34 that were run with spin 0.2 to 1.9. In semimetals and other hosts with few carriers, 46 gave 0.1 to 3.3 times. That leaves out the cases that we call unresolved and ten whose guests lay in another place, and no larger amount was compared. The functionals share these errors, so their spread is no bound on them. This method narrowly passed its lab check on crystals. r²SCAN (or PBEsol, for three with moments) was off by a factor of 1.32 on average, where our limit for passing is 1.35, against the measured residual resistivities of 21 crystals with 2 to 26% of vacancies or solutes. It gave 0.6 to 1.3 times the measured value, but 3.5 times for one nitride whose perfect crystal is unstable. It put in the right order all ten pairs that differ only in amount, and whose measured values differ by over 20%. None had interstitials or exchanged atoms, and none was of NiAl, TiN, Ru, Mo, Rh or Ir."], "members": [{"member": "3.1 for each 100 of all its sites", "r²SCAN": 24.4, "PBEsol": 24.7, "LDA": 24.1}, {"member": "6.2 for each 100 of all its sites", "r²SCAN": 53.2, "PBEsol": 53.5, "LDA": 52.7}, {"member": "12.0 for each 100 of all its sites", "r²SCAN": 86.6, "PBEsol": 85.5, "LDA": 84.6}], "agreement": {"margin": 2.0, "all methods": {"on_each_member's_sign": {"agree": 3, "disagree": 0}, "on_each_pair's_order": {"agree": 3, "disagree": 0}}, "PBEsol against r²SCAN": {"on_each_member's_sign": {"agree": 3, "disagree": 0}, "on_each_pair's_order": {"agree": 3, "disagree": 0}, "mean_difference": -0.167, "mean_absolute_difference_as_percent_of_the_mean_size": 1.0, "mean_absolute_difference_in_changes_between_members_as_percent_of_their_mean_size": 2.3}, "LDA against r²SCAN": {"on_each_member's_sign": {"agree": 3, "disagree": 0}, "on_each_pair's_order": {"agree": 3, "disagree": 0}, "mean_difference": -0.933, "mean_absolute_difference_as_percent_of_the_mean_size": 1.7, "mean_absolute_difference_in_changes_between_members_as_percent_of_their_mean_size": 2.7}}}]}